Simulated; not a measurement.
{"formula": "Ba2Pt4Ga3Bi", "space_group": "P-4m2", "property": "relaxed structure and formation energy", "method": {"name": "r²SCAN", "program": "dft", "known_error": "On alloys and other crystals with few anions or none in our tests, it missed measured formation enthalpies by 0.05 eV per atom and volumes by 1.5% on average. Its competing phases and elements may have used any of our builds. Put on one zero, their energies agreed within 0.13 meV per atom in nine of ten, but about one magnetic run in fifty ended in another state."}, "notes": ["A learned potential took the relaxation's first steps, and DFT finished it. No distortion of lower symmetry was looked for, except any that an order of spins or orbitals brings, so the crystal may be unstable against one.", "The values with spin–orbit coupling rest on a further run, with no atom moved. All the others leave it out. In our tests on four compounds of Pb, formation energies lay 0.12 eV per atom below measured enthalpies on average without the coupling, and 0.03 below with it.", "The hull is built from a list of measured and predicted phases of these elements, in the same method. Most of those were relaxed by a learned potential and then loosely by DFT, which in a few left the potential's cell as it was.", "In our tests the cohesive energies of 22 transition metals missed by 0.4 eV per atom on average, and a compound carries its elements' errors in proportion.", "Without spin–orbit coupling, which lowers free atoms of Tl, Pb, Bi and Po, the cohesive energy is too high.", "The states at the Fermi level are averaged over about 0.1 eV.", "A label such as Pt1 counts that element's sites, in the structure's order.", "Our list of phases has no other structure of this formula, so none was compared."], "values": {"formation_energy_eV_per_atom": -0.808, "energy_above_hull_meV_per_atom": 89, "cohesive_energy_eV_per_atom": 4.57, "band_gap_eV": 0.0, "states_at_fermi_level_per_eV_per_atom": 0.4, "unenhanced_sommerfeld_coefficient_mJ_per_K2_per_mol_of_atoms": 0.95, "density_g_per_cm3": 10.99, "volume_Å3_per_atom": 22.26, "magnetic_order": "none", "formation_energy_with_spin_orbit_eV_per_atom": -0.762, "band_gap_with_spin_orbit_eV": 0.0, "states_at_fermi_level_with_spin_orbit_per_eV_per_atom": 0.42, "dimensions_of_bonding": 3, "is_polar": false, "nearest_neighbours_Å": {"Pt–Ga": 2.56, "Pt–Bi": 2.75, "Ba–Pt": 3.39}, "neighbours": {"Ba": "8 Pt (4 at 3.39 and 4 at 3.50 Å), 7 Ga (4 at 3.52, 2 at 3.57 and 1 at 3.65 Å) and 2 Bi at 3.57 Å", "Pt1 and Pt2": "4 Ga at 2.59 Å, 4 Pt at 3.27 Å and 4 Ba at 3.39 Å", "Pt3": "3 Ga (1 at 2.56 and 2 at 2.75 Å), 2 Bi at 2.75 Å and 4 Ba at 3.50 Å", "Ga1": "4 Pt at 2.75 Å, 4 Bi at 3.27 Å and 4 Ba at 3.57 Å [distorted cuboctahedron]", "Ga2": "5 Pt (1 at 2.56 and 4 at 2.59 Å) and 5 Ba (4 at 3.52 and 1 at 3.65 Å)", "Bi": "4 Pt at 2.75 Å, 4 Ga at 3.27 Å and 4 Ba at 3.57 Å [distorted cuboctahedron]"}, "lowest_mixture_of_other_formulas": [{"formula": "BaPt3Ga2", "space_group": "P6/mmm", "share_of_atoms": 0.6, "formation_energy_eV_per_atom": -0.895, "structure_is_from": "OQMD"}, {"formula": "PtGa", "space_group": "P6_3/mmc", "share_of_atoms": 0.2, "formation_energy_eV_per_atom": -0.708, "structure_is_from": "Alexandria"}, {"formula": "Ba5Bi4", "space_group": "Cmce", "share_of_atoms": 0.129, "formation_energy_eV_per_atom": -1.181, "structure_is_by_analogy": true}, {"formula": "Ba2Bi3", "space_group": "Immm", "share_of_atoms": 0.071, "formation_energy_eV_per_atom": -0.936, "structure_is_from": "the Materials Project"}], "energy_above_that_mixture_meV_per_atom": 89}, "structure": {"cell": {"a": 4.623, "c": 10.416}, "sites": [["Ba", "2g", 0, 0.5, 0.2383], ["Pt", "1a", 0, 0, 0], ["Pt", "1b", 0.5, 0.5, 0], ["Pt", "2g", 0, 0.5, 0.6426], ["Ga", "1c", 0.5, 0.5, 0.5], ["Ga", "2g", 0, 0.5, 0.8879], ["Bi", "1d", 0, 0, 0.5]], "relaxed_in": "r²SCAN", "before_relaxation": {"source": "a calculated one from the Alexandria database", "space_group": "P-4m2", "cell": {"a": 4.667, "c": 10.508}, "sites": [["Ba", "2g", 0, 0.5, 0.2385], ["Pt", "1a", 0, 0, 0], ["Pt", "1b", 0.5, 0.5, 0], ["Pt", "2g", 0, 0.5, 0.643], ["Ga", "1c", 0.5, 0.5, 0.5], ["Ga", "2g", 0, 0.5, 0.8878], ["Bi", "1d", 0, 0, 0.5]]}}, "notes_on_the_results": {"notes": ["The formation energy is relative to bcc Ba, fcc Pt, α-Ga and rhombohedral Bi.", "No lower state came from starting with parallel or opposed spins."]}, "run_times": {"relaxation_and_ground_state": ["The learned potential PET-MAD, first guess at the structure, which DFT may not use (10 atoms): 22 s on 4 vCPUs (AMD EPYC).", "r²SCAN single point, 11 runs: from 16 s (10 atoms, 144 k-points, light settings) to 38 s (20 atoms, 72 k-points, spin-polarised, light settings) on 4 vCPUs (AMD EPYC), summing to 4.9 min.", "r²SCAN single point (20 atoms, 72 k-points, spin-polarised, light settings): 20 s on 16 vCPUs (AMD EPYC).", "r²SCAN relaxation (10 atoms, 192 k-points, 5 steps): 16 s on 16 vCPUs (AMD EPYC).", "r²SCAN single point with band energies (10 atoms, 196 k-points, bands at 121 k-points): 17 s on 16 vCPUs (AMD EPYC).", "r²SCAN single point with density of states (10 atoms, 147 k-points, 1,176-point k-mesh for the density of states): 18 s on 16 vCPUs (AMD EPYC).", "r²SCAN+SOC single point with density of states (10 atoms, 147 k-points, 1,176-point k-mesh for the density of states): 55 s on 16 vCPUs (AMD EPYC).", "Together these used 55 vCPU-minutes."]}}